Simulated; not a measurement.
{"formula": "Sc2Pt3Si2", "space_group": "Pbam", "property": "surface energy and work function", "of": {"face": "(2 0 1)", "termination": "Si, with Sc at 0.34 Å beneath it as cut"}, "method": {"name": "r²SCAN on a slab", "program": "dft", "known_error": "In our r²SCAN tests, work functions were 0.2 eV too low on average and up to 0.7 (37 faces of 16 crystals), and five elements' mean surface energies within 21% of measurement; compounds' are untested."}, "notes": ["The surface stress is rough: in our test on one face of a metal, it went from 0.8 to 1.9 N/m with the mesh and the thickness.", "The slab is bare and stoichiometric. A learned potential (PET-OMat) chose its cut and starting positions, from which r²SCAN relaxed it. A reconstruction may have been missed, and no other thickness was tried.", "The values leave out spin–orbit coupling."], "structure": {"cell": {"a": 6.378, "b": 8.686, "c": 4.051}, "sites": [["Sc", "4g", 0.1087, 0.3305, 0], ["Pt", "2a", 0, 0, 0], ["Pt", "4h", 0.1911, 0.588, 0.5], ["Si", "4h", 0.0744, 0.8508, 0.5]], "relaxed_in": "r²SCAN", "starting_structure": "a measured one from the Crystallography Open Database", "slab": {"atoms": 70, "thickness_A": 12.5, "surface_cell": {"a": 8.69, "b": 10.31, "gamma": 90.0}}}, "values": {"surface_energy_J_per_m2": 1.71, "work_function_eV": 4.38, "tensile_surface_stress_averaged_over_directions_N_per_m": 1.7, "outer_atoms_move_out_from_slab_middle_A": {"Si": -0.01}}, "ground_state": {"method": "r²SCAN", "program": "dft", "energy_above_hull_meV_per_atom": 0, "magnetic_order": "none"}, "notes_on_the_results": {"notes": ["The cut breaks 17.9 Sc–Pt (2.87 to 3.19 Å), 8.9 Pt–Si (2.45 to 2.50 Å), 8.9 Sc–Si (2.82 to 2.87 Å), 6.7 Pt–Pt (2.88 to 2.93 Å) and 4.5 Sc–Sc (3.48 Å) bonds per nm², for the two new faces together."]}, "run_times": {"this_property": ["The learned potential PET-OMat, first guess at the structure, which DFT may not use (14 atoms): 11 s on 4 vCPUs (AMD EPYC).", "The learned potential PET-OMat, screening and relaxations of candidate slabs, 3 runs (at most 112 atoms): from 33 s (1 face) to 3.4 min (13 faces) on 16 vCPUs (Intel Xeon), summing to 4.6 min.", "r²SCAN relaxation in a fixed cell, 3 runs (cell with vacuum): from 44 s (28 atoms, 45 k-points, 6 steps) to 1.8 min (70 atoms, 20 k-points, 5 steps) on 16 vCPUs (Intel Xeon), summing to 3.4 min.", "r²SCAN single point, 5 runs: from 28 s (14 atoms, 1,078 k-points) to 96 s (70 atoms, 42 k-points, cell with vacuum) on 16 vCPUs (Intel Xeon), summing to 4.6 min.", "r²SCAN single point (14 atoms, 1,092 k-points): 57 s on 4 vCPUs (AMD EPYC 9R45).", "Together these used 3.4 vCPU-hours.", "These runs were for 3 cuts of its faces together."]}}